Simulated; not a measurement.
{"formula": "VP3O9", "space_group": "Cc", "property": "surface energy and band edges", "of": {"face": "(1 1 1)", "terminations": ["2 O (out of 3 O), with O at 0.21 Å and O at 1.16 Å beneath it as cut", "O, with O (out of 3 O) at 0.45 Å and O at 1.28 Å beneath it as cut"]}, "method": {"name": "r²SCAN+U (U = 1 eV on V) on a slab", "program": "dft"}, "notes": ["The cut isn't flat, but goes round some atoms.", "The cut breaks 4.8 V–O (1.99 to 2.01 Å) and 1.2 P–O (1.58 Å) bonds per nm², for the two new faces together.", "The slab's two sides differ, so its energy and stress are their means, and any pair of numbers is in the order of the terminations.", "With a U, the d or f electrons at a face may have several states, and no other was sought.", "The slab is bare and stoichiometric. A learned potential (PET-OMat) chose its cut.", "The remaining notes are on the crystal's structure and ground state.", "A crystal with this formula and space group has been made, but this one began from another, predicted structure, and needn't have the same arrangement of atoms.", "In our tests on oxides, the gap in r²SCAN with a U missed measured ones by 0.5 eV on average, and was about as often too wide as too narrow.", "r²SCAN+U can choose the wrong magnetic order, or give one to a crystal that really has none."], "caution": "Some of these results are doubtful; see the notes after them.", "structure": {"cell": {"a": 13.231, "b": 6.462, "c": 9.469, "beta": 126.93}, "sites": [["V", "4a", 0, 0.238, 0], ["P", "4a", 0.1379, 0.102, 0.824], ["P", "4a", 0.2428, 0.4446, 0.7348], ["P", "4a", 0.3607, 0.0849, 0.6757], ["O", "4a", 0.0298, 0.1172, 0.8333], ["O", "4a", 0.1221, 0.0411, 0.1887], ["O", "4a", 0.1528, 0.4101, 0.0911], ["O", "4a", 0.1664, 0.3259, 0.7893], ["O", "4a", 0.2665, 0.0565, 0.0107], ["O", "4a", 0.2736, 0.2766, 0.6431], ["O", "4a", 0.3594, 0.4699, 0.399], ["O", "4a", 0.3957, 0.029, 0.3367], ["O", "4a", 0.4645, 0.1536, 0.6678]], "relaxed_in": "r²SCAN+U (U = 1 eV on V)", "starting_structure": "a calculated one from the Open Quantum Materials Database", "slab": {"atoms": 130, "thickness_A": 19.6, "surface_cell": {"a": 7.36, "b": 11.46, "gamma": 78.5}}}, "values": {"mean_surface_energy_J_per_m2": null, "ionisation_energy_eV": null, "electron_affinity_eV": null}, "ground_state": {"method": "r²SCAN+U", "program": "dft", "energy_above_hull_meV_per_atom": 7, "magnetic_order": "ferromagnetic", "kind_of_order_is_decided_in_this_method": false}, "notes_on_the_results": {"notes": ["As cut, the slab has an electric field inside, from a polar cut or from charge that passes between its sides, and it wasn't relaxed. Another termination of this face needn't have one. Such a field tilts a slab's levels, and makes its energy depend on its thickness. So its figures are unreliable, and none is given as a value.", "The remaining notes are on the crystal's structure and ground state.", "The crystal lies 7 meV per atom above another structure of this formula, a measured one (COD 1530419) in space group Cc too but with its atoms arranged differently.", "The magnetic order is undecided, since the lowest states are too close to rank with confidence.", "The gap depends on the order: in r²SCAN+U and on the same k-points, another state, with opposed spins and no net moment, has a gap that is 0.08 eV wider."], "on_the_method": {"known_error": "None applies, since it gives no value."}}, "run_times": {"this_property": ["The learned potential PET-OMat, first guess at the structure, which DFT may not use (26 atoms): 19 s on 4 vCPUs (AMD EPYC).", "The learned potential PET-OMat, screening and relaxations of candidate slabs, 5 runs: from 1.9 min (at most 96 atoms, 1 face) to 13 min (at most 96 atoms, 11 faces) on 16 vCPUs (AMD EPYC), summing to 30 min.", "r²SCAN+U single point, 20 runs (spin-polarised): from 13 s (26 atoms, 45 k-points) to 20 min (130 atoms, 54 k-points, cell with vacuum) on 16 vCPUs, summing to 94 min.", "r²SCAN+U relaxation in a fixed cell, 10 runs (spin-polarised): from 32 s (26 atoms, 45 k-points, 6 steps) to 6.7 min (78 atoms, 25 k-points, cell with vacuum, 8 steps) on 16 vCPUs (AMD EPYC), summing to 24 min.", "r²SCAN+U single point with band energies, 2 runs (spin-polarised): 18 s (26 atoms, 30 k-points, bands at 1 k-point) and 6.4 min (78 atoms, 56 k-points, bands at 20 k-points, cell with vacuum) on 16 vCPUs.", "HSE06 single point with band energies (26 atoms, 30 k-points, bands at 6 k-points, spin-polarised): 92 s on 16 vCPUs (AMD EPYC).", "Together these used 42 vCPU-hours.", "These runs were for 5 cuts of its faces together."]}}